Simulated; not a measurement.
{"formula": "Ti3O5(SO3)", "space_group": "P1", "property": "orbital make-up of the electronic states", "method": {"name": "r²SCAN+U (U = 1.4 eV on Ti), with Löwdin's projections of the states", "program": "our DFT code", "known_error": "In our tests on eleven compounds of Cr to Ni, VASP's U, which acts on other orbitals than our DFT code's, gave the d states 1 to 9 points more of the valence edge, in one made the lowest empty state another band's, and moved the d states' centre up by up to 0.4 eV and the anion's p down by up to 0.6 in the five where those were compared, while another choice of orbitals often changes a share by 10 to 60% of itself."}, "notes": ["Our DFT code projects the states on free atoms' orbitals, made orthogonal by Löwdin's method, and our own script averages over energy, so counts and shares are approximate.", "A shell's centre is the mean energy of the middle 80% of its filled states, over all its element's atoms, and its marks are the means around their 10% and 90% points. Its count includes its share of the bonds, so a formally empty shell has one too.", "What a shell has below the lowest energy that is counted, as in the 2s bands of N, O and F, is left out, so its count can be short.", "Energies are from the valence-band top, and states are counted down to −12 eV. A shell may have gaps between its marks, so its centre is a mean and needn't be a level. Weight in a distant band can pull a mark far out, and the centre too.", "The U lowers the filled states of the shell that it acts on and raises the empty ones, so these figures depend on its size.", "The shares of the highest filled and the lowest empty state are means over any states that are degenerate with them. Those within 0.3 eV can differ, since a flatter band nearby can outweigh that state.", "The rest of the states lies in shells that aren't named, such as most elements' outer s, or in no orbital, as between the atoms. Most metals' empty p shells aren't projected on, so their neighbours' counts and shares take in part of that weight.", "The remaining notes are on the crystal's structure and ground state.", "In our tests on oxides, the gap in r²SCAN with a U missed measured ones by 0.5 eV on average, and was about as often too wide as too narrow."], "values": {"filled_shells": {"Ti 3d": {"electrons_per_atom": 1.9, "centre_eV": -3.52, "lower_mark_eV": -5.2, "upper_mark_eV": -1.7}, "S 3p": {"electrons_per_atom": 2.1, "centre_eV": -5.12, "lower_mark_eV": -7.0, "upper_mark_eV": -0.1}, "O 2p": {"electrons_per_atom": 4.8, "centre_eV": -2.96, "lower_mark_eV": -5.8, "upper_mark_eV": -1.0}}, "shares_within_0.3_eV_of_the_valence_band_top_percent": {"O 2p": 58, "S 3p": 20, "Ti 3d": 4, "the rest": 18}, "shares_within_0.3_eV_of_the_conduction_band_bottom_percent": {"Ti 3d": 91, "O 2p": 5, "S 3p": 1, "the rest": 3}, "shares_of_the_highest_filled_state_percent": {"O 2p": 57, "S 3p": 21, "Ti 3d": 4, "the rest": 18}, "shares_of_the_lowest_empty_state_percent": {"Ti 3d": 89, "O 2p": 5, "S 3p": 2, "the rest": 4}}, "structure": {"cell": {"a": 5.14, "b": 5.273, "c": 6.255, "alpha": 86.02, "beta": 78.23, "gamma": 68.89}, "sites": [["Ti", "1a", 0, 0, 0], ["Ti", "1a", 0.1986, 0.9454, 0.5166], ["Ti", "1a", 0.451, 0.3353, 0.7093], ["S", "1a", 0.7917, 0.5389, 0.2192], ["O", "1a", 0.0898, 0.9064, 0.2694], ["O", "1a", 0.2304, 0.7107, 0.7821], ["O", "1a", 0.2583, 0.1803, 0.9127], ["O", "1a", 0.3558, 0.202, 0.4859], ["O", "1a", 0.5664, 0.6159, 0.4375], ["O", "1a", 0.6921, 0.3523, 0.1011], ["O", "1a", 0.7223, 0.7969, 0.084], ["O", "1a", 0.8365, 0.135, 0.705]], "relaxed_in": "r²SCAN+U (U = 1.4 eV on Ti)", "starting_structure": "a calculated one from the Alexandria database"}, "ground_state": {"method": "r²SCAN+U", "program": "our DFT code", "energy_above_hull_meV_per_atom": 128, "magnetic_order": "none"}, "run_times": {"this_property": ["Our DFT code, r²SCAN+U single point with density of states (12 atoms, 120 k-points, 1,188-point k-mesh for the density of states): 65 s on 16 vCPUs (AMD EPYC)."]}}